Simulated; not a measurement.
{"formula": "HfIrGa", "space_group": "P-62m", "property": "magnetic moments under pressure", "method": {"name": "r²SCAN, from cells of slightly less and more volume with the shape and atoms relaxed, at 0 K", "program": "dft", "known_error": "In our tests of r²SCAN on three strongly magnetic metals, the net moment's fall with pressure was within 12% of the measured one in two of them, but three times too small in YFe₂, and in 29 crystals whose d ln m/d ln V was 1 or more, another meta-GGA found no magnetic order in half, and typically differed by a factor of two in the rest."}, "notes": ["The values leave out spin–orbit coupling."], "caution": "The crystal's structure or ground state is in some doubt; see the notes after the results.", "values": {"log_moment_slope_with_log_volume": null, "hydrostatic_bulk_modulus_GPa": 175}, "structure": {"cell": {"a": 7.363, "c": 3.191}, "sites": [["Hf", "3f", 0.3854, 0, 0], ["Ir", "1a", 0, 0, 0], ["Ir", "2d", "1/3", "2/3", 0.5], ["Ga", "3g", 0.7209, 0, 0.5]], "relaxed_in": "r²SCAN", "starting_structure": "a calculated one, made by putting other elements into a structure from the Materials Project or the Crystallography Open Database and relaxing it with the learned potential PET-OMat"}, "ground_state": {"method": "r²SCAN", "program": "dft", "energy_above_hull_meV_per_atom": 0, "magnetic_order": "ferromagnetic", "kind_of_order_is_decided_in_this_method": false}, "notes_on_the_results": {"notes": ["With 2% less and more volume (steps of 0.02 in ln V), and the shape and atoms relaxed, in the same magnetic order, the pressure changes by +3.64 and −3.38 GPa, which is a bulk modulus of 175 GPa. Each 1% of volume changes a by 0.15% and c by 0.70%.", "The moments are too weak for a slope, at 0.032 μB per atom. From the squeezed cell to the stretched one, the integral of the spin density's size is 0.016, 0.032 and 0.043 μB per atom.", "The remaining notes are on the crystal's structure and ground state.", "The magnetic order is undecided, since the lowest states are too close to rank with confidence. DFT often gives a metal weak moments that the real one lacks, so this one's may not be real.", "Spin–orbit coupling takes the ground state's density of states at the Fermi level from 0.31 to 0.24 per eV per atom.", "Spin–orbit coupling takes the ground state's largest spin moment from 0.20 to 0.12 μB."]}, "run_times": {"this_property": ["r²SCAN relaxation in a fixed cell, 9 runs (9 atoms, 784 k-points, spin-polarised): from 28 s (2 steps) to 45 s (3 steps) on 16 vCPUs (AMD EPYC), summing to 5.3 min."]}}